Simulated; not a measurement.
{"formula": "Hf2Co2Ag", "space_group": "P4/mbm", "property": "plasma frequency and Fermi velocity", "method": {"name": "r²SCAN", "program": "The DFT code and BoltzTraP2 26.3.1", "known_error": "In our tests on 28 metals, its plasma frequencies missed the measured ones by 13% in the median and were mostly too high, most of all in the magnets Fe and FeSn, at 1.7 and 2.6 times the measured."}, "notes": ["BoltzTraP2 interpolated the bands from 1421 irreducible k-points. The sums over the Fermi surface are at 300 K, without spin–orbit coupling. The plasma frequency is Drude's, unscreened. All electrons are taken to have one mean free path λ, which isn't calculated. Correlations that make electrons heavier are left out.", "These are the figures of the magnetic order that is given, and can change much with that order.", "The remaining notes are on the crystal's structure and ground state.", "r²SCAN puts the magnetic metals Cr, Fe and Co too low in energy beside many of their compounds, so one that has been made can seem unstable, most of all where that element is among its competing phases.", "r²SCAN can give a metal moments that are too large, or that the real one lacks, and can choose the wrong order."], "values": {"plasma_frequency_eV": 2.91, "rms_fermi_velocity_1e5_m_per_s": 2.77, "resistivity_times_mean_free_path_1e-16_ohm_m2": 17.6, "lowest_plasma_frequency_eV": 2.91, "highest_plasma_frequency_eV": 2.93, "resistivity_times_mean_free_path_along_best_axis_1e-16_ohm_m2": 17.5, "resistivity_times_mean_free_path_along_worst_axis_1e-16_ohm_m2": 17.7}, "structure": {"cell": {"a": 7.088, "c": 3.228}, "sites": [["Hf", "4g", 0.1733, 0.6733, 0], ["Co", "4h", 0.3797, 0.8797, 0.5], ["Ag", "2b", 0, 0, 0.5]], "relaxed_in": "r²SCAN", "starting_structure": "a calculated one from the Alexandria database"}, "ground_state": {"method": "r²SCAN", "program": "dft", "energy_above_hull_meV_per_atom": 159, "magnetic_order": "antiferromagnetic"}, "notes_on_the_results": {"notes": ["The plasma frequency is 2.91 eV in the ab plane and 2.93 along c, with a root mean square of 2.91. On their own k-mesh, these sums have 0.69 states per eV and atom at the Fermi level.", "The resistivity times λ is 17.7 × 10⁻¹⁶ Ω m² in the ab plane and 17.5 along c, with a harmonic mean of 17.6."]}, "run_times": {"this_property": ["r²SCAN single point with band energies, 9 runs (10 atoms, 550 k-points, spin-polarised): from 28 s (bands at 224 k-points) to 45 s (bands at 84 k-points) on 16 vCPUs, summing to 5.5 min.", "BoltzTraP2, band interpolation and Boltzmann transport, 4 runs (10 atoms, 14 bands): from 4 s (84 irreducible k-points) to 12 s (1,421 irreducible k-points) on 4 vCPUs, summing to 26 s.", "Together these used 90 vCPU-minutes."]}}